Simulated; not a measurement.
{"formula": "Mg2AgAu2", "space_group": "P4/mbm", "property": "orbital make-up of the electronic states", "method": {"name": "r²SCAN, with Löwdin's projections of the states", "program": "our DFT code", "known_error": "In our tests on 61 crystals, our DFT code and VASP agreed within 0.05 eV on a centre and 1 point on a share nine times in ten, but another choice of orbitals often changes a share by 10 to 60% of itself, and typically moves a centre by 0.1 eV, or by 0.3 for an early metal's d and 0.7 for a metal's p."}, "notes": ["Our DFT code projects the states on free atoms' orbitals, made orthogonal by Löwdin's method, and our own script averages over energy, so counts and shares are approximate.", "A shell's centre is the mean energy of the middle 80% of its filled states, over all its element's atoms, and its marks are the means around their 10% and 90% points. Its count includes its share of the bonds, so a formally empty shell has one too.", "Energies are from the Fermi level, and states are counted down to −12 eV. A shell may have gaps between its marks, so its centre is a mean and needn't be a level. Weight in a distant band can pull a mark far out, and the centre too.", "Densities of states are of both spins, and are converged to about 5%, except beside narrow peaks and in dips. Those at the Fermi level are averaged over about 0.1 eV, so beside a steep edge they take in its tail.", "These states are calculated without spin–orbit coupling, which would split Au 5d."], "caution": "Some of these results are doubtful; see the notes after them.", "structure": {"cell": {"a": 7.499, "c": 3.276}, "sites": [["Mg", "4g", 0.1621, 0.6621, 0], ["Ag", "2b", 0, 0, 0.5], ["Au", "4h", 0.3633, 0.8633, 0.5]], "relaxed_in": "r²SCAN", "starting_structure": "a calculated one from the Alexandria database"}, "values": {"filled_shells": {"Ag 4d": {"electrons_per_atom": 9.9, "centre_eV": -4.55, "lower_mark_eV": -5.8, "upper_mark_eV": -3.6}, "Au 5d": {"electrons_per_atom": 9.8, "centre_eV": -5.03, "lower_mark_eV": -6.1, "upper_mark_eV": -3.8}}, "states_at_the_fermi_level_per_eV_per_atom": 0.31, "mean_states_per_eV_per_atom_in_ranges_from_the_fermi_level": {"−1.5 to 0 eV": 0.28, "−0.3 to 0 eV": 0.34, "0 to 0.3 eV": 0.3, "0 to 1.5 eV": 0.26}, "shares_at_the_fermi_level_percent": {"Au 5d": 5, "Ag 4d": 2, "the rest": 93}, "states_at_the_fermi_level_per_eV_per_atom_of_its_element": {"Ag 4d": 0.033, "Au 5d": 0.041}}, "ground_state": {"method": "r²SCAN", "program": "our DFT code", "energy_above_hull_meV_per_atom": 67, "magnetic_order": "none"}, "notes_on_the_results": {"notes": ["Within 1.5 eV of the Fermi level the density of states, per eV and atom and averaged over about 0.1 eV, is highest (0.35) at −0.10 eV. Within 1.5 eV of the Fermi level it is lowest (0.22) at +0.90 eV.", "The rest of the states lies in shells that aren't named, such as most elements' outer s, or in no orbital, as between the atoms. At the Fermi level it is so large that the named shells are a poor description. Most metals' empty p shells aren't projected on, so their neighbours' counts and shares take in part of that weight."]}, "run_times": {"this_property": ["Our DFT code, r²SCAN single point with density of states (10 atoms, 275 k-points, 1,620-point k-mesh for the density of states): 10 s on 16 vCPUs (AMD EPYC)."]}}